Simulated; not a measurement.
{"material": "amorphous Hf₄₁Al₃₁Nb₁₈Pb₁₀ oxide", "family": "optical oxide films and glasses", "design": {"base": "Hf", "second": "Pb", "second_percent": 10, "third": "Nb", "third_percent": 18, "fourth": "Al", "fourth_percent": 31}, "nominal_atomic_percent": {"Al": 10.93, "Hf": 14.46, "Nb": 6.35, "O": 64.73, "Pb": 3.53}, "method": "One cell of this glass, which learned potentials quenched from the melt and DFT then relaxed. One cell's values scatter about the glass's. Springs kept the hot anions from pairing. So fast a quench leaves more disorder than a real glass has, and the composition may really crystallise or unmix. VASP then calculated the cells in r²SCAN+rVV10 at one k-point, without spin. A cell counts as relaxed if no force is over 0.15 eV/Å. A learned potential proposes how the ions follow a strain or a field, and directions in which it slides are pinned. That can leave one cell's modulus a fifth too high. The moduli are Voigt's averages, an upper bound. Neighbours are counted within 1.32 times the cation's usual distance to its three nearest anions, and their means are over the cations. The mean bond length averages each kind of bond's median. The formation energy is from the elements' crystals and molecules, whose runs had their own cutoff and k-meshes, with no correction. The electrons' responses are plain r²SCAN's. The spectrum is of independent electrons on a finer mesh, with the empty bands raised by HSE06's shift. Tauc's line is fitted where α is 30,000 to 200,000 per cm, and no gap is given where it ends well below the cells' lowest transitions. The index is at 633 nm, from ε∞ in a finite field, with that spectrum's dispersion.", "check_against_measurements": {"summary": "Against measurements on dense films and bulk glasses of oxides and oxynitrides, this method's mean error, and its root-mean-square error in a change, were: density 1% low and 5% (45 cases); Young's modulus 18% low and 21% (29 cases); index 1% high and 3% (34 cases); dielectric constant κ 3% low and 37% (76 cases); Tauc gap 13% low and 23% (31 cases, and 1 with no value). Over amorphous materials of all sorts, they were 1% high and 2% for 50 bond lengths, and 1% high and 13% for 53 coordination numbers. No formation energy or thermal conductivity was compared.", "properties": {"density": {"bar": "met", "least_change_taken_as_resolved": "12%"}, "Young's modulus": {"bar": "missed, with an error in a change of 21% (23% among films), against a bar of 11% and 64% for predicting no change", "least_change_taken_as_resolved": "26%"}, "refractive index": {"bar": "missed, with an error in a change of 4.1% among films, against a bar of 3.5% and 19% for predicting no change", "least_change_taken_as_resolved": "7%"}, "dielectric constant κ": {"bar": "missed, with an error in a change of 37% (45% among films), against a bar of 15% and 90% for predicting no change", "least_change_taken_as_resolved": "57%"}, "Tauc gap": {"bar": "missed, with an error in a change of 23%, against a bar of 9% and 39% for predicting no change", "least_change_taken_as_resolved": "26%"}, "mean bond length": {"bar": "missed, with an error in a change of 2.7% among films, against a bar of 2% and 22% for predicting no change", "least_change_taken_as_resolved": "4%"}, "mean coordination number": {"bar": "missed, with an error in a change of 13% (15% among films), against a bar of 10% and 69% for predicting no change", "least_change_taken_as_resolved": "17%"}}}, "atoms_in_the_cell": {"Al": 12, "Hf": 14, "Nb": 6, "O": 65, "Pb": 4}, "density_g_per_cm3": 6.604, "youngs_modulus_gpa": 114.338, "mean_coordination": 5.472, "mean_bond_length_angstrom": 2.049, "formation_energy_ev_per_atom": -3.197, "static_dielectric_constant": 16.625, "refractive_index": 2.021, "tauc_gap_ev": 4.44, "bulk_modulus_gpa": 89.391, "shear_modulus_gpa": 44.426, "electronic_dielectric_constant": 3.942, "hse06_gap_between_levels_at_gamma_ev": 4.577, "failures": [], "structure_from_the_learned_potential": {"cubic_cell_side_angstrom": 11.0, "positions_angstrom": {"Al": [[5.323, 8.631, 9.476], [1.979, 7.414, 3.04], [10.573, 4.828, 4.973], [4.064, 3.986, 4.178], [3.548, 9.721, 5.257], [9.764, 2.18, 3.581], [0.725, 9.68, 3.896], [0.015, 6.462, 10.05], [2.758, 1.101, 3.518], [4.916, 2.761, 0.957], [10.925, 0.18, 1.061], [3.112, 0.226, 7.751]], "Hf": [[2.964, 7.616, 0.19], [8.218, 1.634, 1.03], [7.939, 7.657, 9.557], [5.931, 10.96, 2.651], [7.49, 3.868, 9.916], [9.829, 4.704, 1.944], [8.9, 2.356, 6.778], [5.934, 1.238, 8.953], [10.42, 8.265, 1.522], [6.638, 4.245, 2.57], [9.538, 5.392, 7.806], [0.112, 0.331, 6.275], [7.247, 7.63, 1.754], [5.431, 1.751, 5.606]], "Nb": [[9.63, 7.663, 4.764], [1.894, 3.131, 6.612], [4.879, 7.245, 3.877], [2.338, 4.251, 1.762], [3.243, 0.318, 0.177], [10.113, 10.367, 9.241]], "O": [[6.982, 1.736, 6.978], [10.742, 3.611, 3.653], [10.568, 9.498, 5.289], [0.304, 7.852, 3.536], [8.042, 7.955, 5.582], [1.504, 8.079, 1.446], [2.395, 8.894, 4.189], [7.515, 1.764, 10.115], [1.594, 0.724, 0.982], [6.37, 6.283, 3.278], [9.844, 7.209, 8.923], [8.83, 8.15, 2.939], [4.89, 1.342, 10.76], [3.76, 9.56, 0.329], [1.262, 0.377, 4.258], [1.879, 5.618, 2.974], [9.21, 4.24, 6.042], [1.424, 7.433, 9.896], [7.963, 5.619, 1.632], [2.926, 5.639, 0.503], [4.099, 5.754, 4.662], [8.991, 3.461, 8.48], [9.534, 1.303, 5.075], [5.799, 3.338, 8.929], [5.546, 10.313, 9.114], [4.555, 1.154, 7.41], [5.81, 3.413, 4.448], [8.682, 8.113, 0.401], [3.825, 7.77, 9.306], [9.066, 3.571, 0.294], [5.951, 8.878, 2.741], [3.927, 0.386, 4.744], [4.542, 4.166, 2.395], [1.172, 4.635, 5.794], [6.498, 0.539, 4.411], [7.532, 10.837, 1.507], [6.156, 4.05, 0.489], [3.265, 3.108, 0.361], [7.841, 5.669, 8.992], [3.733, 7.404, 2.423], [0.641, 3.854, 1.113], [3.951, 0.652, 2.178], [9.946, 0.83, 10.613], [10.887, 10.032, 2.391], [2.348, 3.544, 8.309], [9.983, 1.367, 2.053], [8.517, 9.545, 8.956], [10.556, 6.269, 0.749], [6.275, 2.056, 1.941], [4.925, 8.592, 5.236], [9.625, 0.667, 7.746], [6.221, 7.816, 10.866], [10.819, 9.593, 10.887], [9.723, 5.865, 3.764], [3.639, 3.078, 5.701], [0.061, 5.027, 9.035], [0.062, 2.449, 6.745], [2.628, 0.348, 9.417], [3.158, 9.675, 6.96], [0.445, 9.959, 7.954], [8.389, 3.17, 2.807], [6.448, 7.978, 8.24], [10.324, 6.494, 6.15], [1.957, 1.056, 6.749], [2.676, 2.884, 3.318]], "Pb": [[6.82, 9.496, 6.62], [2.067, 7.789, 7.731], [0.229, 2.893, 9.944], [3.984, 4.638, 9.476]]}}, "structure_relaxed_by_dft": {"cubic_cell_side_angstrom": 10.969, "positions_angstrom": {"Al": [[5.263, 8.617, 9.459], [1.985, 7.354, 3.022], [10.554, 4.824, 4.952], [4.033, 3.992, 4.164], [3.549, 9.69, 5.263], [9.722, 2.172, 3.582], [0.746, 9.62, 3.895], [0.009, 6.443, 10.026], [2.769, 1.087, 3.531], [4.906, 2.769, 0.924], [10.872, 0.165, 1.078], [3.115, 0.244, 7.738]], "Hf": [[2.974, 7.576, 0.206], [8.194, 1.623, 1.009], [7.893, 7.65, 9.536], [5.912, 10.935, 2.632], [7.474, 3.875, 9.891], [9.806, 4.671, 1.932], [8.894, 2.347, 6.788], [5.915, 1.25, 8.921], [10.387, 8.226, 1.531], [6.606, 4.231, 2.565], [9.506, 5.383, 7.774], [0.142, 0.324, 6.261], [7.219, 7.593, 1.755], [5.435, 1.77, 5.588]], "Nb": [[9.593, 7.639, 4.75], [1.916, 3.136, 6.615], [4.853, 7.261, 3.856], [2.341, 4.193, 1.716], [3.215, 0.377, 0.185], [10.075, 10.339, 9.226]], "O": [[6.972, 1.746, 6.962], [10.712, 3.6, 3.629], [10.562, 9.454, 5.292], [0.32, 7.809, 3.542], [8.031, 7.917, 5.626], [1.493, 8.032, 1.44], [2.432, 8.83, 4.176], [7.507, 1.773, 10.06], [1.563, 0.705, 1.001], [6.334, 6.272, 3.281], [9.809, 7.2, 8.891], [8.792, 8.133, 2.95], [4.916, 1.331, 10.733], [3.711, 9.553, 0.258], [1.293, 0.333, 4.274], [1.871, 5.571, 2.925], [9.201, 4.212, 6.015], [1.401, 7.437, 9.893], [7.934, 5.606, 1.63], [2.974, 5.533, 0.4], [4.05, 5.768, 4.625], [8.963, 3.47, 8.462], [9.553, 1.305, 5.088], [5.777, 3.354, 8.888], [5.498, 10.288, 9.054], [4.547, 1.173, 7.38], [5.792, 3.429, 4.419], [8.653, 8.062, 0.407], [3.804, 7.684, 9.279], [9.01, 3.556, 0.309], [5.914, 8.852, 2.747], [3.94, 0.383, 4.756], [4.508, 4.151, 2.369], [1.188, 4.607, 5.757], [6.503, 0.561, 4.384], [7.499, 10.788, 1.467], [6.116, 4.065, 0.474], [3.188, 2.885, 0.466], [7.804, 5.667, 8.962], [3.724, 7.364, 2.359], [0.628, 3.818, 1.072], [3.932, 0.595, 2.198], [9.922, 0.839, 10.584], [10.851, 9.991, 2.413], [2.392, 3.595, 8.308], [9.933, 1.344, 2.065], [8.465, 9.536, 8.945], [10.524, 6.238, 0.749], [6.251, 2.056, 1.923], [4.934, 8.573, 5.255], [9.611, 0.655, 7.739], [6.175, 7.805, 10.852], [10.749, 9.567, 10.885], [9.689, 5.854, 3.748], [3.662, 3.094, 5.707], [0.065, 5.015, 9.006], [0.085, 2.454, 6.809], [2.6, 0.428, 9.387], [3.141, 9.654, 6.96], [0.464, 9.928, 7.941], [8.353, 3.156, 2.821], [6.394, 7.951, 8.228], [10.328, 6.453, 6.123], [1.978, 1.074, 6.712], [2.67, 2.865, 3.35]], "Pb": [[6.782, 9.491, 6.62], [1.9, 7.829, 7.7], [0.324, 2.855, 9.865], [4.074, 4.862, 9.232]]}}, "run_times": ["melt and quench on the learned potential PET-MAD-S 1.6 (with VASP's single points, to correct its pressure), 6 runs (96 to 103 atoms): 9,891 to 12,343 s each on 4 vCPUs (AMD EPYC).", "r²SCAN+rVV10 relaxation in VASP, 6 runs (96 to 103 atoms): 354 to 919 s each on 16 vCPUs (AMD EPYC, Intel Xeon).", "r²SCAN response to a field in VASP, 4 runs (99 to 103 atoms): 1,625 to 2,989 s each on 16 vCPUs (AMD EPYC).", "r²SCAN+rVV10 force constants in VASP, 4 runs (99 to 103 atoms): 478 to 815 s each on 16 vCPUs (AMD EPYC, Intel Xeon).", "r²SCAN+rVV10 elastic constants in VASP, 6 runs (96 to 103 atoms): 777 to 1,351 s each on 16 vCPUs (AMD EPYC).", "HSE06 levels in VASP, 4 runs (99 to 103 atoms): 197 to 279 s each on 16 vCPUs (AMD EPYC).", "r²SCAN optical spectrum in VASP, 4 runs (99 to 103 atoms): 661 to 1,168 s each on 16 vCPUs (AMD EPYC, Intel Xeon)."]}